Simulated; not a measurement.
{"material": "amorphous Sb₄₆Se₅₄", "nominal_atomic_percent": {"Sb": 46.0, "Se": 54.0}, "how_its_cells_were_made": "A learned potential (a NEP) cooled 6 melts of about 100 atoms (starting temperature 1200 K) at 0.7 to 2.1 K/ps, under 0.3 GPa, and another, PET-MAD, annealed them. VASP, in r²SCAN+rVV10 without spin, then relaxed each glass's atoms and volume at 0 K. The melts were cooled under a load, which was chosen to bring six trial glasses near their measured densities. So fast a quench leaves more disorder than a real glass has, and the composition may really crystallise or unmix.", "cells": 6, "density": {"method": "The volume that VASP's r²SCAN+rVV10 gave after the learned potential's quench.", "known_error": "It was about 4% under the measured density in 32 chalcogenide glasses and films.", "g_per_cm3": 5.34}, "thermal_conductivity": {"method": "Calculated by the harmonic theory of Allen and Feldman, in r²SCAN+rVV10 without spin, by our plane-wave PAW DFT code. That relaxed each cell's atoms again at its volume, to 0.003 eV/Å, and found its force constants by perturbation theory, at 300 eV and Γ. They were interpolated to 4×4×4 wavevectors, with the long-ranged forces of the Born charges. A mode's diffusivity sums its couplings to the others by the heat flux, and we gave that sum's delta function a Gaussian's standard deviation of 0.32 to 0.33 meV, which is four spacings of the lower half of the modes. The modes have Bose–Einstein statistics, and the structure is frozen at every temperature. Anharmonicity, the long free paths of sound waves, any electrons' heat and a film's interfaces are left out.", "known_error": "It usually reads low, and it failed its check on changes. For about 35 chalcogenide glasses and films at room temperature, it gave a median of about 0.75 of the measured value, and 0.6 to 1.15 for eight in ten. Most bulk selenides read about 0.7, as did Ge₂Sb₂Te₅, the best-measured film, while one laboratory's films and two Te-rich glasses mostly read high. It followed the changes among bulk Ge–Ga–Se glasses, but among like tellurides it did worse than assuming none. Other temperatures are unchecked, and many such glasses soften or crystallise below 600 K.", "numerical_tests": "In tests on about ten chalcogenide cells, another k-point moved the value at 300 K by up to 4%, and the recommended 500 eV by about 1% at most. Leaving out the Born charges' forces lowered it by 2 to 6%. VASP's force constants, with our own sum, gave 7% more in one cell. Twice the atoms moved GeSe₂'s by −1 ± 3%.", "cautions": ["Some of these results are doubtful; see the notes after them."], "at_300_k_w_per_m_k": 0.179, "its_standard_error_over_the_cells": 0.005, "by_cell_at_300_k_w_per_m_k": {"1": 0.167, "2": 0.193, "3": 0.182, "4": 0.194, "5": 0.171, "6": 0.166}, "thermal_diffusivity_at_300_k_mm2_per_s": 0.137, "by_temperature_w_per_m_k": {"100 K": 0.16, "150 K": 0.171, "200 K": 0.175, "250 K": 0.178, "300 K": 0.179, "400 K": 0.18, "500 K": 0.181, "600 K": 0.181}, "notes_on_the_results": {"cautions": ["In cell 4, some interpolated modes away from Γ are imaginary, and are left out."]}}, "minimum_thermal_conductivity": {"method": "Cahill and Pohl's formula, for comparison, with the speeds of sound from Voigt's averages of VASP's r²SCAN+rVV10 elastic constants. For those a learned potential proposed how the ions follow a strain.", "known_error": "It reads high. For about 35 chalcogenides, the value at 300 K was a median 1.3 times the measured one, and 1.1 to 2.1 for eight in ten. Such cells' Young's moduli average about 14% under the measured ones, so the speeds are probably a little low.", "longitudinal_and_transverse_speeds_km_per_s": [2.23, 1.17], "at_300_k_w_per_m_k": 0.26, "at_high_temperature_w_per_m_k": 0.26}, "thermodynamics": {"method": "Our harmonic sums over the same r²SCAN+rVV10 modes of our DFT code, at constant volume.", "known_error": "They weren't checked against measurements. They leave out anharmonicity, expansion, the glass transition and the configurational entropy.", "heat_capacity_j_per_g_k": {"100 K": 0.197, "150 K": 0.224, "200 K": 0.236, "250 K": 0.241, "300 K": 0.245, "400 K": 0.248, "500 K": 0.25, "600 K": 0.251}, "vibrational_entropy_at_300_k_j_per_k_and_mole_of_atoms": 45.6, "zero_point_energy_mev_per_atom": 21.2}, "vibrations": {"method": "Our sums over the same harmonic r²SCAN+rVV10 modes and Allen–Feldman diffusivities of our DFT code, with the cells pooled. A participation ratio is 1 where all atoms share a mode's energy equally.", "known_error": "They weren't checked against measurements. In four cells of various glasses, VASP's wavenumbers agreed within about 5 cm⁻¹ (root mean square). So small a cell describes the lowest band poorly, and overstates a localised mode's participation ratio.", "columns": ["per cent of the modes", "their mean diffusivity in mm²/s", "per cent of the conductivity at 300 K", "their mean participation ratio at Γ", "per cent of the infrared intensity at Γ, by the Born charges of every cell"], "by_wavenumber_per_cm": {"0 to 20": [2.9, 0.489, 10.9, 0.43, 0.7], "20 to 40": [10.0, 0.294, 22.1, 0.51, 2.7], "40 to 60": [13.3, 0.204, 20.4, 0.5, 5.0], "60 to 80": [13.2, 0.152, 15.0, 0.46, 7.8], "80 to 100": [11.5, 0.12, 10.3, 0.39, 9.3], "100 to 120": [7.2, 0.075, 4.0, 0.26, 8.7], "120 to 140": [3.8, 0.046, 1.3, 0.11, 7.6], "140 to 160": [5.9, 0.05, 2.2, 0.14, 14.4], "160 to 180": [8.6, 0.071, 4.3, 0.23, 18.4], "180 to 200": [10.3, 0.075, 5.4, 0.29, 14.7], "200 to 220": [10.1, 0.052, 3.6, 0.23, 8.4], "220 to 240": [3.1, 0.021, 0.4, 0.1, 2.2], "240 to 260": [0.1, 0.001, 0.0, 0.03, 0.1]}}, "dielectric_response": {"method": "Perturbation theory in r²SCAN+rVV10 by our DFT code, on one shifted k-point, with the ions' part from the harmonic modes at Γ. One soft mode can dominate that part in a cell, so these are medians over every cell.", "known_error": "These weren't checked against measurements, and defect levels in a quenched cell's gap can inflate them. In 99 chalcogenide cells the electronic constant was a median 6% above that of a method in VASP, and the static one 9%. In cells 1, 2, 3, 4 and 5, the program warned that the k-points may be too few for this response.", "electronic_dielectric_constant": 12.6, "static_dielectric_constant": 31.2, "mean_born_charges_e": {"Sb": 2.65, "Se": -2.26}}, "notes_on_the_results": {"remarks": ["1 of the 6 melts showed Bragg peaks at first, and ended amorphous only when cooled again, faster."]}, "run_times": ["r²SCAN+rVV10 relaxation, perturbation theory with a field and Allen–Feldman sums in our DFT code, 6 runs (100 atoms): 967 to 1,331 s each on 16 vCPUs (AMD EPYC)."]}